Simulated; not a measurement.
{"formula": "CaTe", "space_group": "Fm-3m", "property": "the elastic constants, and the bulk, shear and Young's moduli", "method": {"name": "small strains, starting from the crystal as relaxed in r²SCAN+D3", "program": "our DFT code", "run_in": "r²SCAN+D3", "as_run": ["Our DFT code strained the relaxed crystal, in r²SCAN+D3."], "in_general": "The cell is strained slightly along each independent direction, its atoms are relaxed, and the elastic constants are read from the stresses, in the ground state's own method and magnetic order. The moduli are Hill's means for a dense polycrystal at 0 K. They say how a perfect crystal gives at first, and nothing of when it yields or breaks. Our DFT code, VASP or ABINIT gives the forces and stresses, and our own scripts fit the constants to them. Outside our DFT code they also relax the atoms, and they correct VASP's stress for its cutoff."}, "notes": ["Our DFT code strained the relaxed crystal, in r²SCAN+D3."], "values": {"bulk_modulus_in_GPa": 42, "shear_modulus_in_GPa": 28, "Young's_modulus_in_GPa": 68}, "structure": {"cell": {"a": 6.336}, "sites": [["Ca", "4a", 0, 0, 0], ["Te", "4b", 0.5, 0.5, 0.5]], "relaxed_in": "r²SCAN+D3", "starting_structure": "a measured one from the Crystallography Open Database"}, "notes_on_the_results": {"notes": ["Elastic constants in GPa (atoms relaxed under strains of about 1%): C₁₁ = 97.4, C₁₂ = 13.9, C₄₄ = 21.0.", "A polycrystal, by Hill's mean: bulk modulus 41.7 GPa, shear modulus 27.7 GPa, Young's modulus 68.1 GPa, Poisson's ratio 0.23."]}, "run_times": {"this_calculation": ["Our DFT code, r²SCAN+D3 relaxation in a fixed cell for the elastic constants, 2 runs (2 atoms, 7×7×7 k-mesh, 1 step): 3 s each on 4 vCPUs (AMD EPYC)."]}}